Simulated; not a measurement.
{"formula": "SrRuGe3", "space_group": "P6_3/mmc", "property": "Bader charges", "method": {"name": "r²SCAN, with Bader's analysis of the density", "program": "our DFT code", "known_error": "In our tests on over 100 crystals, our DFT code's and VASP's mean charges of an element differed by 0.01 e in the median, and by about 0.3 e at most, in perchlorates, where our DFT code's match a calculation with all the electrons."}, "notes": ["A Bader charge is not an oxidation state: in a salt it's usually smaller, and in an alloy it also counts how the atoms share the space.", "Our own script averages the atoms' charges, and gives any maximum of the density on a bond between two like atoms of a non-metal or metalloid to those atoms.", "Electrons between the atoms, as in an electride, count as an atom's unless the density has a maximum there."], "values": {"mean_charges_e": {"Sr": 1.35, "Ru": -0.38, "Ge": -0.32}, "mean_basin_volumes_Å3": {"Sr": 17.2, "Ru": 18.2, "Ge": 20.5}}, "structure": {"cell": {"a": 6.159, "c": 5.903}, "sites": [["Sr", "2c", "1/3", "2/3", 0.25], ["Ru", "2a", 0, 0, 0], ["Ge", "6h", 0.8074, 0.6148, 0.25]], "relaxed_in": "r²SCAN", "starting_structure": "a calculated one from the Alexandria database"}, "ground_state": {"method": "r²SCAN", "program": "our DFT code", "energy_above_hull_meV_per_atom": 59, "magnetic_order": "none"}, "run_times": {"this_property": ["Our DFT code, r²SCAN single point with Bader charges (10 atoms, 576 k-points): 39 s on 4 vCPUs (Intel Xeon)."]}}